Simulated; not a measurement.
{"formula": "Sc5Co4In", "space_group": "P4/mmm", "property": "electric field gradients and quadrupole couplings", "method": {"name": "r²SCAN", "program": "dft", "known_error": "In our tests on 74 crystals, none a known magnet or with a U, 83 quadrupole couplings lay typically 10% from the measured ones, but small ones can be far off, and in four salts with nearly degenerate d orbitals Fe's Mössbauer splittings were mostly 1.6 to 3 times too large."}, "notes": ["The gradients are for atoms at rest. Vzz is the tensor's principal value of largest size. A coupling is the size of eQVzz/h, for the isotope's tabulated quadrupole moment Q (Stone, IAEA, INDC(NDS)-0833, 2021). A site's number counts its element's sites in the structure's order.", "Spin–orbit coupling is left out, which can move the gradients at and beside In. In our tests it moved some heavy elements' by next to nothing, and Bi's in Bi₂Se₃ by over half.", "The gradients are those of the magnetic state, whose order, uneven filling of the orbitals or slight distortion can give a site a gradient or an asymmetry that the structure's symmetry forbids. Where it makes a site's atoms differ, the largest is given. An NQR line leaves out the hyperfine field of that order, which would split it.", "The remaining notes are on the crystal's structure and ground state.", "r²SCAN puts the magnetic metals Cr, Fe and Co too low in energy beside many of their compounds, so one that has been made can seem unstable, most of all where that element is among its competing phases.", "r²SCAN can give a metal moments that are too large, or that the real one lacks, and can choose the wrong order."], "caution": "The crystal's structure or ground state is in some doubt; see the notes after the results.", "structure": {"cell": {"a": 3.186, "c": 16.73}, "sites": [["Sc", "1a", 0, 0, 0], ["Sc", "2g", 0, 0, 0.186], ["Sc", "2g", 0, 0, 0.3705], ["Co", "2h", 0.5, 0.5, 0.0939], ["Co", "2h", 0.5, 0.5, 0.2844], ["In", "1d", 0.5, 0.5, 0.5]], "relaxed_in": "r²SCAN", "starting_structure": "a calculated one from the Alexandria database"}, "values": {"sites": {"Sc1": {"Vzz_1e21_V_per_m2": 0.15, "asymmetry": 0.0, "isotope": "45Sc", "quadrupole_coupling_size_MHz": 0.785, "highest_NQR_line_MHz": 0.168}, "Sc2": {"Vzz_1e21_V_per_m2": -0.31, "asymmetry": 0.0, "isotope": "45Sc", "quadrupole_coupling_size_MHz": 1.63, "highest_NQR_line_MHz": 0.35}, "Sc3": {"Vzz_1e21_V_per_m2": 1.26, "asymmetry": 0.0, "isotope": "45Sc", "quadrupole_coupling_size_MHz": 6.69, "highest_NQR_line_MHz": 1.43}, "Co1": {"Vzz_1e21_V_per_m2": -0.19, "asymmetry": 0.0, "isotope": "59Co", "quadrupole_coupling_size_MHz": 1.93, "highest_NQR_line_MHz": 0.414}, "Co2": {"Vzz_1e21_V_per_m2": 1.72, "asymmetry": 0.0, "isotope": "59Co", "quadrupole_coupling_size_MHz": 17.5, "highest_NQR_line_MHz": 3.75}, "In": {"Vzz_1e21_V_per_m2": -7.78, "asymmetry": 0.0, "Vzz_axis": "along c", "isotope": "115In", "quadrupole_coupling_size_MHz": 145, "highest_NQR_line_MHz": 24.2}}}, "ground_state": {"method": "r²SCAN", "program": "dft", "energy_above_hull_meV_per_atom": 4, "magnetic_order": "ferromagnetic", "kind_of_order_is_decided_in_this_method": false}, "notes_on_the_results": {"notes": ["By Löwdin's projections, In's p orbital along the axis of Vzz holds 1.03 electrons, and the two across it 0.79 each on average. These counts move charge from anions to cations, so they compare only between sites with like neighbours, and to about 0.03 electron. In our tests such counts followed large changes of a gradient, but not always those of about 10%.", "At Sc1, Sc2, Sc3, Co1 and Co2, a coarser mesh of k-points may change the gradient by up to a quarter, or by 0.04 × 10²¹ V/m² where it is small.", "The remaining notes are on the crystal's structure and ground state.", "The magnetic order is undecided, since the lowest states are too close to rank with confidence."]}, "run_times": {"this_property": ["r²SCAN single point with electric field gradients, 2 runs (10 atoms, spin-polarised): 50 s (1,176 k-points) and 87 s (2,352 k-points) on 16 vCPUs (AMD EPYC).", "r²SCAN single point (10 atoms, 484 k-points, spin-polarised): 88 s on 4 vCPUs (AMD EPYC).", "Together these used 42 vCPU-minutes."]}}